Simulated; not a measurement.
{"formula": "Tl3Ac2UTe6", "space_group": "C2/m", "property": "altermagnetism and spin splitting", "method": {"name": "r²SCAN+rVV10", "program": "dft", "known_error": "Its classing of a given order agreed with a second analysis for all 137 antiferromagnets in our tests, so it is as sure as the calculated order and structure."}, "notes": ["These values belong to the calculated collinear order, which may well not be the real one, and another order would have others.", "The values leave out spin–orbit coupling.", "The remaining notes are on the crystal's structure and ground state.", "A partly filled 5f shell has several states in r²SCAN, and a calculation can end in one that is up to 0.1 eV per atom above the lowest, with another gap and another ranking of the magnetic orders.", "The moments on uranium are the spins alone, without the orbital moment, which opposes the spin and is usually as large or larger. The real moments on uranium, and their order, may be quite different, or they may vanish.", "With moments on an open 5f shell, the gap in r²SCAN+rVV10 was typically one to two thirds of HSE06's in our tests, both without spin–orbit coupling, which may narrow them.", "With spin–orbit coupling a gap in r²SCAN+rVV10 is usually too narrow, so it needn't be nearer the real one than the gap without.", "r²SCAN+rVV10 can choose the wrong magnetic order, or give one to a crystal that really has none."], "caution": "The crystal's structure or ground state is in some doubt; see the notes after the results.", "structure": {"cell": {"a": 8.139, "b": 14.088, "c": 8.492, "beta": 108.62}, "sites": [["Tl", "2a", 0, 0, 0], ["Tl", "4g", 0, 0.3307, 0], ["Ac", "4h", 0, 0.1662, 0.5], ["U", "2d", 0, 0.5, 0.5], ["Te", "4i", 0.2562, 0, 0.7313], ["Te", "8j", 0.2364, 0.3394, 0.7278]], "relaxed_in": "r²SCAN+rVV10", "starting_structure": "a calculated one from the Alexandria database"}, "values": {"is_altermagnet": false, "largest_spin_moment_within_a_sphere_μB": 2.79}, "ground_state": {"method": "r²SCAN+rVV10", "program": "dft", "energy_above_hull_meV_per_atom": 21, "magnetic_order": "antiferromagnetic", "kind_of_order_is_decided_in_this_method": false}, "notes_on_the_results": {"notes": ["In the calculated order, spins are opposed in 2/3 of the U–U pairs at 8.14 Å and in all at 8.49 Å. The real crystal's pattern can be another.", "It isn't an altermagnet, since a translation takes one spin's atoms to the other's, which makes the two spins' bands the same at every k-point. None of the orders that were searched is one.", "The remaining notes are on the crystal's structure and ground state.", "The magnetic order is undecided, since the orders that were compared may have ended in different structures or states.", "The ground state's band edges weren't searched for again with spin–orbit coupling, so its gap with that may be too wide."]}}